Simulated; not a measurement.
{"formula": "K3NaCr2Cl9", "space_group": "P-3m1", "property": "effective masses", "method": {"name": "r²SCAN+U+rVV10 without spin–orbit coupling or phonons, as the bare bands' conductivity masses, averaged over each edge's carriers at 300 K", "program": "The DFT code and BoltzTraP2 26.3.1", "known_error": "We have no test on magnets, whose masses depend strongly on the functional and the U."}, "notes": ["A carrier's mass is the harmonic mean over directions.", "The distance to the next band is the least at one k-point, among the states within 0.1 eV of the edge.", "The masses are averaged over magnetic domains.", "A density-of-states mass is that of one band with both spins which would hold as many carriers.", "The moments are held in their order, which a real crystal may have lost at 300 K. Another order, even of nearly the same energy, can halve or double a heavy mass.", "These masses can depend strongly on the U, and with the same U two codes differed by a quarter in one of our tests. Real carriers in such a crystal may hop as small polarons, which are left out.", "The remaining notes are on the crystal's structure and ground state.", "In our tests on five chlorides and bromides, the gap in r²SCAN with a U was up to 1.5 eV too narrow.", "r²SCAN+U+rVV10 can choose the wrong magnetic order, or give one to a crystal that really has none."], "caution": "Some of these results are doubtful; see the notes after them.", "structure": {"cell": {"a": 6.996, "c": 8.653}, "sites": [["K", "1a", 0, 0, 0], ["K", "2d", "1/3", "2/3", 0.3456], ["Na", "1b", 0, 0, 0.5], ["Cr", "2d", "1/3", "2/3", 0.8368], ["Cl", "3e", 0.5, 0, 0], ["Cl", "6i", 0.173, 0.827, 0.6823]], "relaxed_in": "r²SCAN+U+rVV10 (U = 1 eV on Cr)", "starting_structure": "a calculated one from the Alexandria database"}, "values": {"electron_mass_mₑ": 0.98, "electron_masses_by_direction_mₑ": {"in the ab plane": 0.85, "along c": 1.4}, "electron_density_of_states_mass_mₑ": 0.94, "effective_density_of_conduction_states_at_300_K_per_cm3": 2.3e+19, "conduction_bottom_at": "L", "distance_to_the_next_conduction_band_of_its_spin_eV": 0.13, "distance_to_the_conduction_bottom_of_the_other_spin_eV": 2.16, "hole_mass_mₑ": 1.9, "hole_masses_by_direction_mₑ": {"in the ab plane": 1.8, "along c": 2.1}, "hole_density_of_states_mass_mₑ": 1.6, "effective_density_of_valence_states_at_300_K_per_cm3": 4.9e+19, "valence_top_at": "L", "distance_to_the_next_valence_band_of_its_spin_eV": 1.6, "distance_to_the_valence_top_of_the_other_spin_eV": 2.04}, "ground_state": {"method": "r²SCAN+U+rVV10", "program": "dft", "energy_above_hull_meV_per_atom": 39, "magnetic_order": "ferromagnetic", "kind_of_order_is_decided_in_this_method": false}, "notes_on_the_results": {"notes": ["The gap of these bands, 0.28 eV, is well under HSE06's, 0.51, but HSE06 can overstate the gaps of such compounds, so either may be the nearer.", "The real crystal may be a metal, without these band edges.", "The remaining notes are on the crystal's structure and ground state.", "The magnetic order is undecided, since the lowest states are too close to rank with confidence.", "In its magnetic order, a distortion strains the crystal by up to 1.1% and shifts atoms by up to 0.04 Å, which is averaged out in the structure that is given."]}, "run_times": {"this_property": ["r²SCAN+U+rVV10 single point with band energies, 6 runs (15 atoms, 120 k-points, spin-polarised): from 31 s (bands at 158 k-points) to 89 s (bands at 269 k-points) on 16 vCPUs (Intel Xeon), summing to 5.8 min.", "BoltzTraP2, band interpolation and Boltzmann transport (15 atoms, 3 bands, 725 irreducible k-points): 29 s on 4 vCPUs (AMD EPYC).", "Together these used 96 vCPU-minutes."]}}